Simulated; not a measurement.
{"material": "Cu(111) on Ti₂N(110) (anti-rutile structure)", "family": "metal films on conducting carbides and nitrides", "design": {"metal": "Cu(111)", "substrate": "Ti2N(110)"}, "interface": "Cu(111) on Ti₂N(110) (anti-rutile structure)", "metal_structure": "fcc", "model": "A clean film on a clean face, at 0 K. It is strained to a common cell with at least six of its atoms to a layer, and never to a smaller one or a multiple of that, even where the two lattices match, so it usually meets the face at many different sites. The work of adhesion is the work to part them, or twice the metal's surface energy if that is less. The contact angle follows from it by the Young–Dupré equation.", "method": "r²SCAN+rVV10 with PAW at 450 eV, in the DFT code. The learned potential PET-MAD searched for the face's reconstruction and the film's placing, and DFT relaxed the lowest that it found, with the ceramic's lower half held and the film's outer layers rigid. There is no dipole correction. Each material's crystal and surface energy, and an insulator's band edges, were calculated once beforehand, and aren't among this design's timed runs.", "check_against_measurements": {"summary": "The work of adhesion was compared with published wetting, mostly read at second hand (Samsonov 1980, Xiao 1996, Nicholas 1998, Frage 2002, and others). Nearly all is of liquid drops, whose works were divided by 0.78, the median ratio of the liquids' measured tensions to the calculated surface energies. Only six pairs on these crystals were scored, too few for a verdict. Changes between Ag, Cu, Co and Ni on TiN were 0.89 J/m² off, against 1.68 for predicting none. The one change of substrate was 2.7 J/m² off, against a single doubtful angle for Co on ZrN, so the least change is supported only for a change of metal. On TiN and TiC, Ag, Cu, Co and Sn came out 0.5 to 1.2 J/m² too high. Pairs that reacted in the laboratory or were disputed were left out, though some are allowed here, such as Co on TiC. The angle was not scored, and the height is unchecked. Those six are all on the rock salt structure. Two that were found later, Cu on Mo₂C and Ag on Ti₂SnC, were missed by 0.1 and 0.2 J/m². The second was calculated to wet fully, so its value is just twice silver's surface energy. The other structures are unchecked, as are films of Sb, Bi and compounds.", "properties": {"work of adhesion": {"bar": "missed, with an error in a change of 1.30 J/m² where at most 0.45 was allowed, on 4 independent changes where 8 were needed", "least_change_taken_as_resolved": "1.5 J/m²"}}}, "work_of_adhesion_J_per_m2": 3.03, "work_to_part_J_per_m2": 3.03, "work_to_part_before_sides_relax_J_per_m2": 3.48, "work_to_part_by_PET_MAD_J_per_m2": 2.45, "given_back_as_sides_relax_J_per_m2": {"film": 0.4, "ceramic": 0.05}, "contact_angle_degrees": 51, "metal_surface_energy_J_per_m2": 1.85, "ceramic_surface_energy_mean_of_both_faces_J_per_m2": 2.87, "first_layer_above_highest_ceramic_atom_angstrom": 1.68, "first_layer_to_nearest_ceramic_atom": {"Cu–Ti": {"least_angstrom": 2.41, "mean_angstrom": 2.66, "film_atoms": 11, "film_atoms_near_the_least": 8, "near_means_within_angstrom": 0.35}, "Cu–N": {"least_angstrom": 3.06, "mean_angstrom": 3.26, "film_atoms": 11, "film_atoms_near_the_least": 10, "near_means_within_angstrom": 0.35}}, "in_the_top_angstrom_of_a_cell_of_the_bare_face": "1 Ti", "area_angstrom2": 63.1, "film_principal_strains": [0.0586, -0.0135], "angle_as_laid_between_film_shortest_in_plane_bond_and_face_shortest_repeat_degrees": 14.4, "k_mesh": [4, 3, 1], "crystals": ["Ti₂N is indexed in P42/mnm, with a = 4.925 Å, c = 3.019 Å, as DFT relaxed it. It started from the Crystallography Open Database's entry 1100031, which PET-MAD relaxed first."], "structure_relaxed_by_PET_MAD": {"cell_angstrom": [[-6.965, 0.0, 0.0], [0.0, -9.056, 0.0], [0.0, 0.0, 28.508]], "elements": ["Ti", "Ti", "Ti", "N", "N", "N", "Ti", "Ti", "Ti", "Ti", "Ti", "Ti", "N", "N", "N", "Ti", "Ti", "Ti", "Ti", "Ti", "Ti", "Ti", "Ti", "Ti", "Ti", "Ti", "Ti", "N", "N", "N", "N", "N", "N", "Ti", "Ti", "Ti", "Ti", "Ti", "Ti", "N", "N", "N", "Ti", "Ti", "Ti", "Ti", "Ti", "Ti", "N", "N", "N", "Ti", "Ti", "Ti", "Cu", "Cu", "Cu", "Cu", "Cu", "Cu", "Cu", "Cu", "Cu", "Cu", "Cu", "Cu", "Cu", "Cu", "Cu", "Cu", "Cu", "Cu", "Cu", "Cu", "Cu", "Cu", "Cu", "Cu", "Cu", "Cu", "Cu", "Cu", "Cu", "Cu", "Cu", "Cu", "Cu", "Cu", "Cu", "Cu", "Cu", "Cu", "Cu", "Cu", "Cu", "Cu", "Cu", "Cu"], "positions_angstrom": [[-3.482, -6.04, 5.5], [-3.482, -3.021, 5.5], [-3.482, -0.002, 5.5], [-3.484, -4.53, 6.791], [-3.484, -1.511, 6.791], [-3.484, -7.548, 6.791], [-5.59, -4.53, 6.793], [-5.59, -1.511, 6.793], [-5.59, -7.548, 6.793], [-1.378, -4.53, 6.791], [-1.378, -1.511, 6.791], [-1.378, -7.548, 6.791], [-0.001, -6.039, 6.722], [-0.001, -3.02, 6.722], [-0.001, -0.002, 6.722], [-3.483, -6.038, 8.202], [-3.483, -3.02, 8.202], [-3.483, -0.001, 8.202], [-0.001, -6.037, 8.864], [-0.001, -3.019, 8.864], [-0.001, -0.0, 8.864], [-2.067, -4.528, 10.272], [-2.067, -1.509, 10.272], [-2.067, -7.546, 10.272], [-4.898, -4.528, 10.272], [-4.898, -1.509, 10.272], [-4.898, -7.546, 10.272], [0.0, -4.528, 10.272], [0.0, -1.509, 10.272], [0.0, -7.546, 10.272], [-3.482, -6.037, 10.272], [-3.482, -3.019, 10.272], [-3.482, 0.0, 10.272], [0.0, -6.039, 11.683], [0.002, -3.017, 11.674], [0.007, 0.003, 11.684], [-3.486, -6.044, 12.348], [-3.491, -3.022, 12.338], [-3.5, 0.007, 12.344], [-3.487, -4.528, 13.776], [-3.494, -1.512, 13.762], [-3.49, -7.544, 13.782], [-5.592, -4.516, 13.795], [-5.606, -1.505, 13.852], [-5.602, -7.548, 13.89], [-1.376, -4.536, 13.825], [-1.39, -1.524, 13.764], [-1.382, -7.542, 13.836], [0.003, -6.035, 13.742], [-0.007, -3.021, 13.726], [-0.018, -0.002, 13.746], [-3.506, -6.03, 15.107], [-3.481, -3.011, 15.085], [-3.47, -0.01, 15.088], [-7.721, -10.139, 16.661], [-12.263, -9.561, 16.731], [-9.29, -8.203, 17.034], [-8.279, -12.55, 16.674], [-5.668, -11.91, 16.671], [-10.073, -10.719, 17.138], [-8.59, -14.937, 16.76], [-6.106, -14.311, 16.658], [-10.713, -13.486, 17.118], [-6.937, -16.743, 16.789], [-11.562, -16.268, 16.944], [-8.881, -9.858, 18.99], [-6.462, -9.102, 18.872], [-10.913, -8.423, 18.926], [-9.586, -12.377, 18.961], [-7.102, -11.562, 18.788], [-11.627, -10.836, 18.934], [-10.245, -14.998, 18.905], [-7.692, -13.99, 18.851], [-12.225, -13.249, 18.94], [-8.25, -16.435, 18.99], [-5.838, -15.679, 18.928], [-10.44, -9.741, 20.952], [-7.907, -8.918, 20.952], [-5.374, -8.094, 20.952], [-11.073, -12.211, 20.952], [-8.54, -11.388, 20.952], [-6.007, -10.564, 20.952], [-11.706, -14.68, 20.952], [-9.173, -13.857, 20.952], [-6.64, -13.034, 20.952], [-9.806, -16.327, 20.952], [-7.274, -15.504, 20.952], [-7.485, -10.29, 23.008], [-11.917, -9.467, 23.008], [-9.384, -8.643, 23.008], [-8.118, -12.76, 23.008], [-5.585, -11.936, 23.008], [-10.017, -11.113, 23.008], [-8.751, -15.229, 23.008], [-6.218, -14.406, 23.008], [-10.651, -13.583, 23.008], [-6.852, -16.876, 23.008], [-11.284, -16.053, 23.008]]}, "structure_relaxed_by_DFT": {"cell_angstrom": [[-6.965, 0.0, 0.0], [0.0, -9.056, 0.0], [0.0, 0.0, 28.508]], "elements": ["Ti", "Ti", "Ti", "N", "N", "N", "Ti", "Ti", "Ti", "Ti", "Ti", "Ti", "N", "N", "N", "Ti", "Ti", "Ti", "Ti", "Ti", "Ti", "Ti", "Ti", "Ti", "Ti", "Ti", "Ti", "N", "N", "N", "N", "N", "N", "Ti", "Ti", "Ti", "Ti", "Ti", "Ti", "N", "N", "N", "Ti", "Ti", "Ti", "Ti", "Ti", "Ti", "N", "N", "N", "Ti", "Ti", "Ti", "Cu", "Cu", "Cu", "Cu", "Cu", "Cu", "Cu", "Cu", "Cu", "Cu", "Cu", "Cu", "Cu", "Cu", "Cu", "Cu", "Cu", "Cu", "Cu", "Cu", "Cu", "Cu", "Cu", "Cu", "Cu", "Cu", "Cu", "Cu", "Cu", "Cu", "Cu", "Cu", "Cu", "Cu", "Cu", "Cu", "Cu", "Cu", "Cu", "Cu", "Cu", "Cu", "Cu", "Cu"], "positions_angstrom": [[-3.482, -6.04, 5.5], [-3.482, -3.021, 5.5], [-3.482, -0.002, 5.5], [-3.484, -4.53, 6.791], [-3.484, -1.511, 6.791], [-3.484, -7.548, 6.791], [-5.59, -4.53, 6.793], [-5.59, -1.511, 6.793], [-5.59, -7.548, 6.793], [-1.378, -4.53, 6.791], [-1.378, -1.511, 6.791], [-1.378, -7.548, 6.791], [-0.001, -6.039, 6.722], [-0.001, -3.02, 6.722], [-0.001, -0.002, 6.722], [-3.483, -6.038, 8.202], [-3.483, -3.02, 8.202], [-3.483, -0.001, 8.202], [-0.001, -6.037, 8.864], [-0.001, -3.019, 8.864], [-0.001, -0.0, 8.864], [-2.067, -4.528, 10.272], [-2.067, -1.509, 10.272], [-2.067, -7.546, 10.272], [-4.898, -4.528, 10.272], [-4.898, -1.509, 10.272], [-4.898, -7.546, 10.272], [0.0, -4.528, 10.272], [0.0, -1.509, 10.272], [0.0, -7.546, 10.272], [-3.482, -6.037, 10.272], [-3.482, -3.019, 10.272], [-3.482, 0.0, 10.272], [-0.002, -6.039, 11.679], [-0.001, -3.019, 11.666], [0.001, 0.001, 11.679], [-3.484, -6.042, 12.344], [-3.485, -3.023, 12.334], [-3.488, 0.006, 12.338], [-3.486, -4.531, 13.757], [-3.484, -1.511, 13.74], [-3.485, -7.542, 13.764], [-5.599, -4.513, 13.781], [-5.606, -1.51, 13.828], [-5.604, -7.547, 13.862], [-1.367, -4.535, 13.831], [-1.371, -1.528, 13.776], [-1.369, -7.546, 13.858], [0.002, -6.033, 13.787], [-0.006, -3.024, 13.764], [-0.012, -0.004, 13.79], [-3.511, -6.034, 15.097], [-3.494, -3.011, 15.06], [-3.479, -0.012, 15.068], [-7.753, -10.101, 16.631], [-12.288, -9.619, 16.673], [-9.304, -8.151, 16.98], [-8.269, -12.524, 16.602], [-5.709, -11.952, 16.576], [-10.068, -10.708, 17.084], [-8.544, -14.911, 16.662], [-6.066, -14.352, 16.616], [-10.688, -13.472, 17.071], [-6.955, -16.766, 16.754], [-11.603, -16.336, 16.862], [-8.881, -9.849, 18.914], [-6.464, -9.114, 18.806], [-10.911, -8.437, 18.842], [-9.582, -12.378, 18.889], [-7.104, -11.567, 18.716], [-11.621, -10.85, 18.843], [-10.254, -15.026, 18.808], [-7.685, -13.994, 18.762], [-12.216, -13.259, 18.855], [-8.238, -16.428, 18.911], [-5.83, -15.69, 18.851], [-10.436, -9.74, 20.853], [-7.903, -8.917, 20.853], [-5.371, -8.094, 20.853], [-11.069, -12.21, 20.853], [-8.537, -11.387, 20.853], [-6.004, -10.564, 20.853], [-11.702, -14.68, 20.853], [-9.17, -13.857, 20.853], [-6.637, -13.033, 20.853], [-9.803, -16.326, 20.853], [-7.27, -15.503, 20.853], [-7.481, -10.289, 22.909], [-11.914, -9.466, 22.909], [-9.381, -8.643, 22.909], [-8.114, -12.759, 22.909], [-5.582, -11.936, 22.909], [-10.014, -11.112, 22.909], [-8.748, -15.229, 22.909], [-6.215, -14.406, 22.909], [-10.647, -13.582, 22.909], [-6.848, -16.875, 22.909], [-11.28, -16.052, 22.909]]}, "run_times": ["search of a film's placings with PET-MAD (98 atoms): 45 s on 16 vCPUs (Intel Xeon).", "r²SCAN+rVV10 relaxation of a slab, 5 runs (44 to 98 atoms): 40 to 337 s each on 16 vCPUs (AMD EPYC, Intel Xeon)."]}